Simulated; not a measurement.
{"formula": "CsAgSeBr6", "space_group": "P312", "property": "refractive index and optical absorption", "method": {"name": "r²SCAN+rVV10 by independent particles, moved to HSE06's gap, without excitons, local fields, phonons or spin–orbit coupling", "program": "dft", "known_error": "In our tests on 54 crystals with direct gaps over 1.2 eV, it missed the refractive index measured below the gap by 3% on average, while Abbe numbers were about a quarter too high, and absorption near the edge was often only half the measured."}, "notes": ["The onsets share the error of HSE06's gap. In our tests on 80 compounds of Cu or Ag, HSE06 missed the measured gap by 0.35 eV on average, and was usually too narrow.", "Coordinates of k are in the reciprocal axes of the conventional cell.", "The remaining notes are on the crystal's structure and ground state.", "r²SCAN+rVV10 puts Cu's and Ag's filled d levels too high, so such a compound's gap is typically 1 to 2 eV too narrow, and can close."], "caution": "Some of these results are doubtful; see the notes after them.", "values": {"refractive_index_at_long_wavelengths": 2.14, "electronic_permittivity": 4.57, "refractive_index_at_589_nm": 2.35, "refractive_index_at_589_nm_by_polarisation": {"across c": 2.4, "along c": 2.24}, "birefringence_at_long_wavelengths": 0.076, "birefringence_at_589_nm": 0.168, "abbe_number": null, "onset_of_direct_absorption_at_1_per_μm_eV": 2.63, "onset_above_band_gap_eV": 0.02, "onset_of_direct_absorption_at_10_per_μm_eV": 2.68, "direct_absorption_at_589_nm_per_μm": 0, "efficiency_of_an_ideal_solar_cell_0.5_μm_thick_by_direct_absorption_percent": 8.2}, "structure": {"cell": {"a": 7.053, "c": 7.924}, "sites": [["Cs", "1a", 0, 0, 0], ["Ag", "1d", "1/3", "2/3", 0.5], ["Se", "1f", "2/3", "1/3", 0.5], ["Br", "6l", 0.3766, 0.0261, 0.69]], "relaxed_in": "r²SCAN+rVV10", "starting_structure": "a calculated one from the Alexandria database"}, "ground_state": {"method": "r²SCAN+rVV10", "program": "dft", "energy_above_hull_meV_per_atom": 101, "magnetic_order": "none"}, "notes_on_the_results": {"notes": ["Every transition is moved up by 0.86 eV, which makes the least direct gap 2.60 eV, as in HSE06. That is also its band gap.", "The transition across r²SCAN+rVV10's least direct gap, at a point near k = (0.33, 0.33, 0.32), is weak: its Kane energy 2|p|²/m is 0.02 eV, as a mean over polarisations (0.03 across c and 0.00 along c). The first transition at that point whose mean Kane energy is 1 eV or more lies 1.18 eV higher. But absorption is strong just above that gap, so the transition across the least direct gap doesn't describe the edge.", "The polarisations' onsets lie close together: their spread, from where one reaches 1 per μm to where all do, is 0.07 eV.", "Up to 10 eV, the mean ε₂, smoothed by 0.1 eV, has 5 peaks, of which the lowest in energy and the most prominent are 2.8 at 2.8 eV, 11 at 3.8 eV, 10 at 4.7 eV and 2.5 at 8.4 eV.", "The mean index rises by 0.3481 from 656 to 486 nm, for an Abbe number of 3.9, which doesn't count, since the crystal absorbs at or near those wavelengths.", "Sunlight (AM1.5G) offers 5.0 mA/cm² above the band gap of 2.60 eV, of which a film 500 nm thick on a mirror, with no reflection at its front, absorbs 3.9. With only the radiative loss of a perfect absorber with that gap, a film's efficiency would be 8.2%.", "Spin–orbit coupling, which is left out, narrows the least direct gap by 0.16 eV, and may move the onsets by as much.", "The remaining notes are on the crystal's structure and ground state.", "The crystal's relaxation began in space group C2 with 9 atoms in the primitive cell, and ended within 0.03 Å of the higher symmetry of space group P312."]}, "run_times": {"this_property": ["HSE06 single point with band energies (9 atoms, 32 k-points, bands at 6 k-points): 34 s on 16 vCPUs (Intel Xeon).", "r²SCAN+rVV10 single point with independent-particle optics (9 atoms, 48 k-points, 101 bands, k·p interpolation between the k-points): 90 s on 4 vCPUs (Intel Xeon).", "r²SCAN+rVV10 single point with independent-particle optics (9 atoms, 48 k-points, 1 k-point for the optics, 20 empty bands): 68 s on 4 vCPUs (Intel Xeon).", "Together these used 20 vCPU-minutes."]}}